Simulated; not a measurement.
{"formula": "Ge(SeO3)2", "space_group": "P2_1/c", "property": "Raman spectrum", "method": {"name": "harmonic modes at Γ, from force constants, Born charges and Raman tensors by perturbation theory in r²SCAN, with Placzek's formula for a powder's areas at 532 nm and 300 K, off resonance", "program": "The DFT code, with our own scripts for the modes, their symmetries and their areas", "known_error": "In our tests on 40 insulators, half of 110 measured Raman lines were met within 1.4%, and nine in ten within 7%; the line of largest area was the one that is measured strongest in 8 of 10 crystals (whose spectra we took from memory), and no efficiency was set against a measured one."}, "notes": ["Strongest means of largest area. Widths aren't calculated, and a narrow line may stand taller.", "Only a few kinds of bond are examined in naming a mode's motion, so it may also stretch others.", "The remaining notes are on the crystal's structure and ground state.", "The gap in r²SCAN is typically 20 to 30% too narrow, by our tests."], "values": {"lines_allowed_by_symmetry": 24, "strongest_line_cm-1": 552, "strongest_line_percent_of_area": 40, "strongest_line_efficiency_1e-9_per_cm_per_sr": 320, "total_efficiency_1e-9_per_cm_per_sr": 820, "lines": [{"frequency_cm-1": 79, "symmetry": "Ag", "area_percent_of_strongest": 7, "kinetic_energy_and_motion": "Se 61%, O 39%"}, {"frequency_cm-1": 130, "symmetry": "Ag", "area_percent_of_strongest": 1, "kinetic_energy_and_motion": "Se 69%, O 31%"}, {"frequency_cm-1": 132, "symmetry": "Bg", "area_percent_of_strongest": "<1", "kinetic_energy_and_motion": "Se 64%, O 36%"}, {"frequency_cm-1": 159, "symmetry": "Bg", "area_percent_of_strongest": 2, "kinetic_energy_and_motion": "O 56%, Se 44%"}, {"frequency_cm-1": 173, "symmetry": "Bg", "area_percent_of_strongest": 3, "kinetic_energy_and_motion": "Se 77%, O 23%"}, {"frequency_cm-1": 177, "symmetry": "Ag", "area_percent_of_strongest": 15, "kinetic_energy_and_motion": "O 64%, Se 36%"}, {"frequency_cm-1": 216, "symmetry": "Bg", "area_percent_of_strongest": 1, "kinetic_energy_and_motion": "O 66%, Se 34%"}, {"frequency_cm-1": 217, "symmetry": "Ag", "area_percent_of_strongest": 12, "kinetic_energy_and_motion": "Se 57%, O 43%"}, {"frequency_cm-1": 261, "symmetry": "Bg", "area_percent_of_strongest": 2, "kinetic_energy_and_motion": "O 86%"}, {"frequency_cm-1": 306, "symmetry": "Ag", "area_percent_of_strongest": "<1", "kinetic_energy_and_motion": "O 91%"}, {"frequency_cm-1": 344, "symmetry": "Ag", "area_percent_of_strongest": 3, "kinetic_energy_and_motion": "O 93%"}, {"frequency_cm-1": 382, "symmetry": "Bg", "area_percent_of_strongest": 2, "kinetic_energy_and_motion": "O 97%"}, {"frequency_cm-1": 462, "symmetry": "Ag", "area_percent_of_strongest": 3, "kinetic_energy_and_motion": "O 96%"}, {"frequency_cm-1": 469, "symmetry": "Bg", "area_percent_of_strongest": "<1", "kinetic_energy_and_motion": "O 84%, Se 16%"}, {"frequency_cm-1": 475, "symmetry": "Ag", "area_percent_of_strongest": 7, "kinetic_energy_and_motion": "O 92%"}, {"frequency_cm-1": 485, "symmetry": "Bg", "area_percent_of_strongest": 2, "kinetic_energy_and_motion": "O 98%"}, {"frequency_cm-1": 552, "symmetry": "Ag", "area_percent_of_strongest": 100, "kinetic_energy_and_motion": "O 82%, Se 18%"}, {"frequency_cm-1": 589, "symmetry": "Bg", "area_percent_of_strongest": "<1", "kinetic_energy_and_motion": "O 88%"}, {"frequency_cm-1": 655, "symmetry": "Ag", "area_percent_of_strongest": 23, "kinetic_energy_and_motion": "O 87%; stretches Se–O"}, {"frequency_cm-1": 661, "symmetry": "Bg", "area_percent_of_strongest": "<1", "kinetic_energy_and_motion": "O 85%, Se 15%; stretches Se–O"}, {"frequency_cm-1": 677, "symmetry": "Ag", "area_percent_of_strongest": 11, "kinetic_energy_and_motion": "O 86%; stretches Se–O"}, {"frequency_cm-1": 811, "symmetry": "Bg", "area_percent_of_strongest": 12, "kinetic_energy_and_motion": "O 89%; stretches Se–O"}, {"frequency_cm-1": 844, "symmetry": "Bg", "area_percent_of_strongest": 2, "kinetic_energy_and_motion": "O 91%; stretches Se–O"}, {"frequency_cm-1": 856, "symmetry": "Ag", "area_percent_of_strongest": 41, "kinetic_energy_and_motion": "O 94%; stretches Se–O"}], "optical_modes_by_where_symmetry_allows_them": {"Raman": "12Ag + 12Bg", "infrared": "14Au + 13Bu"}, "mean_electronic_permittivity": 3.33}, "structure": {"cell": {"a": 5.067, "b": 6.879, "c": 8.83, "beta": 124.1}, "sites": [["Ge", "2a", 0, 0, 0], ["Se", "4e", 0.3106, 0.1727, 0.7964], ["O", "4e", 0.1951, 0.0891, 0.242], ["O", "4e", 0.2882, 0.7128, 0.5872], ["O", "4e", 0.2839, 0.1604, 0.9828]], "relaxed_in": "r²SCAN", "starting_structure": "a calculated one from the Materials Project"}, "ground_state": {"method": "r²SCAN", "program": "dft", "energy_above_hull_meV_per_atom": 0, "magnetic_order": "none"}, "notes_on_the_results": {"notes": ["In the vibration at 552 cm⁻¹, with the largest move of an atom taken as 0.1 Å, the first-order changes of length include +0.01 to +0.06 Å for Se–O (1.71 to 1.73 Å long) and +0.02 to +0.07 Å for Ge–O (1.88 to 1.90 Å long).", "For the three strongest lines, the sites with at least 15% of the kinetic energy are: O1 (38%), O2 (23%), O3 (21%) and Se (18%) in the Ag line at 552 cm⁻¹; O2 (36%), O1 (31%) and O3 (27%) in the Ag line at 856 cm⁻¹; O3 (51%) and O2 (32%) in the Ag line at 655 cm⁻¹. An element's sites are numbered in the structure's order.", "A separate calculation of its harmonic spectrum, by frozen waves, found no imaginary mode at its own wavevectors."]}, "run_times": {"this_property": ["r²SCAN DFPT Γ-point phonons, permittivity and Born charges with their ground state (18 atoms, 40 k-points, further k-points of its own for the field's response): 30 s on 16 vCPUs (AMD EPYC).", "r²SCAN DFPT Raman tensors and χ⁽²⁾ with their ground state (18 atoms, 18 k-points, 36-point k-mesh for the density and further k-points of its own for the field's response): 65 s on 16 vCPUs (AMD EPYC).", "Together these used 25 vCPU-minutes."]}}